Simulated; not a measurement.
{"formula": "ScAs", "space_group": "Fm-3m", "property": "orbital make-up of the electronic states", "method": {"name": "r²SCAN, with Löwdin's projections of the states", "program": "our DFT code", "known_error": "In our tests on 61 crystals, our DFT code and VASP agreed within 0.05 eV on a centre and 1 point on a share nine times in ten, but another choice of orbitals often changes a share by 10 to 60% of itself, and typically moves a centre by 0.1 eV, or by 0.3 for an early metal's d and 0.7 for a metal's p."}, "notes": ["Our DFT code projects the states on free atoms' orbitals, made orthogonal by Löwdin's method, and our own script averages over energy, so counts and shares are approximate.", "A shell's centre is the mean energy of the middle 80% of its filled states, over all its element's atoms, and its marks are the means around their 10% and 90% points. Its count includes its share of the bonds, so a formally empty shell has one too.", "Energies are from the Fermi level, and states are counted down to −17 eV. A shell may have gaps between its marks, so its centre is a mean and needn't be a level. Weight in a distant band can pull a mark far out, and the centre too.", "Densities of states are of both spins, and are converged to about 5%, except beside narrow peaks and in dips. Those at the Fermi level are averaged over about 0.1 eV, so beside a steep edge they take in its tail.", "The rest of the states lies in shells that aren't named, such as most elements' outer s, or in no orbital, as between the atoms. Most metals' empty p shells aren't projected on, so their neighbours' counts and shares take in part of that weight.", "The d shell of Sc is wide enough to take in part of the neighbours' states, so its weight in the filled states and at the Fermi level can be too high."], "structure": {"cell": {"a": 5.475}, "sites": [["Sc", "4a", 0, 0, 0], ["As", "4b", 0.5, 0.5, 0.5]], "relaxed_in": "r²SCAN", "starting_structure": "a measured one from the Crystallography Open Database"}, "values": {"filled_shells": {"Sc 3d": {"electrons_per_atom": 1.8, "centre_eV": null, "lower_mark_eV": null, "upper_mark_eV": -1.2}, "As 4s": {"electrons_per_atom": 1.6, "centre_eV": -10.7, "lower_mark_eV": -11.4, "upper_mark_eV": -9.8}, "As 4p": {"electrons_per_atom": 4.1, "centre_eV": -2.63, "lower_mark_eV": -4.2, "upper_mark_eV": -1.3}}, "states_at_the_fermi_level_per_eV_per_atom": 0.11, "mean_states_per_eV_per_atom_in_ranges_from_the_fermi_level": {"−1.5 to 0 eV": 0.28, "−0.3 to 0 eV": 0.097, "0 to 0.3 eV": 0.12, "0 to 1.5 eV": 0.29}, "shares_at_the_fermi_level_percent": {"Sc 3d": 62, "As 4p": 35, "the rest": 4}, "states_at_the_fermi_level_per_eV_per_atom_of_its_element": {"Sc 3d": 0.13, "As 4s": 0.0, "As 4p": 0.074}}, "ground_state": {"method": "r²SCAN", "program": "our DFT code", "energy_above_hull_meV_per_atom": 0, "magnetic_order": "none"}, "notes_on_the_results": {"notes": ["Part of Sc 3d lies far down, among the s bands, which pull its lower mark down to −7.5 eV, and can pull its centre too, which comes out at −2.49 eV, so neither is given as a value.", "Within 1.5 eV of the Fermi level the density of states, per eV and atom and averaged over about 0.1 eV, is highest (0.79) at the lower end of that range. Within 1.5 eV of the Fermi level it is lowest (0.095) at −0.25 eV."]}, "run_times": {"this_property": ["Our DFT code, r²SCAN single point with density of states (2 atoms, 11×11×11 k-mesh, 21×21×21 k-mesh for the density of states): 7 s on 4 vCPUs (Intel Xeon)."]}}